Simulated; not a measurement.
{"formula": "Pb2O3", "space_group": "P2_1/c", "property": "formation and cohesive energy", "units": {"formation energy": "eV per atom", "cohesive energy": "eV per atom"}, "notes": ["These energies are for 0 K, without zero-point motion, and without spin–orbit coupling unless their method names it.", "The starting structure is a calculated one from the Materials Project, with 20 atoms in the primitive cell.", "A method without structure_from relaxed the crystal itself. Its time sums all of its runs on this crystal, with any search of magnetic orders. A method with structure_from starts from that ground state, whose runs its time leaves out, and so does one with relaxed_again_from, which then relaxes the crystal by its own method. Runs on elements and free atoms, which many crystals share, are mostly left out too. Machines differ, so like runs' times can differ severalfold. K-points are counted before symmetry."], "calculated": {"the local density approximation": [{"method": "LDA", "program": "our DFT code", "notes": ["Its PAW files were made for PBE, and in tests two programs' LDA formation energies typically differed by 0.01 eV per atom, and by 0.02 in oxides."], "values": {"formation energy": -1.207}, "vCPU_hours": 0.2, "longest_run": "Our DFT code, LDA relaxation (20 atoms, 36 k-points, 9 steps): 32 s on 4 vCPUs (AMD EPYC)"}], "GGAs": [{"method": "BLYP", "program": "our DFT code", "values": {"formation energy": -0.983}, "vCPU_hours": 0.23, "longest_run": "Our DFT code, BLYP single point with band energies (20 atoms, 72 k-points, bands at 27 k-points): 40 s on 4 vCPUs (AMD EPYC)"}, {"method": "PBE", "program": "VASP 6.6.1", "values": {"formation energy": -0.933}}, {"method": "PBE", "program": "our DFT code", "values": {"formation energy": -0.94}, "vCPU_hours": 0.22, "longest_run": "Our DFT code, PBE single point with band energies (20 atoms, 36 k-points, bands at 43 k-points): 38 s on 4 vCPUs (AMD EPYC)"}, {"method": "PBEsol", "program": "our DFT code", "values": {"formation energy": -1.0}, "vCPU_hours": 0.19, "longest_run": "Our DFT code, PBEsol single point (20 atoms, 120 k-points): 27 s on 4 vCPUs (AMD EPYC)"}, {"method": "PBEsol", "program": "VASP 6.6.1", "values": {"formation energy": -0.997}}, {"method": "revPBE", "program": "our DFT code", "values": {"formation energy": -0.814}, "vCPU_hours": 0.21, "longest_run": "Our DFT code, revPBE single point (20 atoms, 120 k-points): 27 s on 4 vCPUs (AMD EPYC)"}, {"method": "RPBE", "program": "our DFT code", "values": {"formation energy": -0.814}, "vCPU_hours": 0.16, "longest_run": "Our DFT code, RPBE single point (20 atoms, 120 k-points): 28 s on 4 vCPUs (AMD EPYC)"}], "GGAs with dispersion forces": [{"method": "BEEF-vdW", "program": "VASP 6.6.1", "values": {"formation energy": -0.974}}, {"method": "optB86b-vdW", "program": "VASP 6.6.1", "values": {"formation energy": -1.083}}, {"method": "optB88-vdW", "program": "VASP 6.6.1", "values": {"formation energy": -1.134}}, {"method": "PBE+D3", "program": "our DFT code", "values": {"formation energy": -1.008}, "vCPU_hours": 0.2, "longest_run": "Our DFT code, PBE+D3 single point (20 atoms, 120 k-points): 27 s on 4 vCPUs (AMD EPYC)"}, {"method": "rev-vdW-DF2", "program": "VASP 6.6.1", "values": {"formation energy": -1.067}}, {"method": "revPBE+D3", "program": "our DFT code", "values": {"formation energy": -0.949}, "vCPU_hours": 0.3, "longest_run": "Our DFT code, revPBE+D3 single point (20 atoms, 120 k-points): 27 s on 4 vCPUs (AMD EPYC)"}, {"method": "rVV10", "program": "VASP 6.6.1", "values": {"formation energy": -1.118}}, {"method": "vdW-DF-cx", "program": "VASP 6.6.1", "values": {"formation energy": -1.032}}, {"method": "vdW-DF2", "program": "VASP 6.6.1", "values": {"formation energy": -1.163}}, {"method": "vdW-DF3-opt2", "program": "VASP 6.6.1", "values": {"formation energy": -1.097}}], "meta-GGAs": [{"method": "LAK", "program": "VASP 6.6.1", "values": {"formation energy": -1.127}}, {"method": "MS2", "program": "VASP 6.6.1", "values": {"formation energy": -0.957}}, {"method": "revTPSS", "program": "VASP 6.6.1", "notes": ["In our tests this functional took one or more elements, which it isn't run on, to energies that seem too low by over 0.1 eV per atom. A compound could do the same."], "values": {"formation energy": -0.957}}, {"method": "r²SCAN", "program": "our DFT code", "values": {"formation energy": -1.097, "cohesive energy": 3.93}, "vCPU_hours": 0.19, "longest_run": "Our DFT code, r²SCAN single point (20 atoms, 36 k-points, spin-polarised): 14 s on 4 vCPUs (AMD EPYC)"}, {"method": "r²SCAN", "program": "VASP 6.6.1", "values": {"formation energy": -1.089, "cohesive energy": 3.9}}, {"method": "r²SCAN", "program": "ABINIT 10.8.3", "notes": ["With this program's PAW files, the formation energies of some oxides, nitrides and fluorides lay 0.04 to 0.07 eV per atom from another program's in tests."], "values": {"formation energy": -1.07}}, {"method": "r²SCAN+D3", "program": "our DFT code", "values": {"formation energy": -1.13}, "vCPU_hours": 0.18, "longest_run": "Our DFT code, r²SCAN+D3 single point (20 atoms, 36 k-points, spin-polarised): 25 s on 4 vCPUs (AMD EPYC)"}, {"method": "r²SCAN+D4", "program": "our DFT code", "values": {"formation energy": -1.143}, "vCPU_hours": 0.23, "longest_run": "Our DFT code, r²SCAN+D4 single point (20 atoms, 36 k-points, spin-polarised): 25 s on 4 vCPUs (AMD EPYC)"}, {"method": "r²SCAN+rVV10", "program": "our DFT code", "values": {"formation energy": -1.153, "cohesive energy": 4.1}, "vCPU_hours": 0.19, "longest_run": "Our DFT code, r²SCAN+rVV10 single point (20 atoms, 120 k-points): 71 s on 4 vCPUs (AMD EPYC 7R32)"}, {"method": "SCAN", "program": "VASP 6.6.1", "values": {"formation energy": -0.981}}, {"method": "r²SCAN+rVV10, corrected for spin–orbit coupling", "program": "our DFT code", "structure_from": "r²SCAN+rVV10", "spin_orbit_shift_from": {"formation energy": "r²SCAN+rVV10+SOC in our DFT code"}, "values": {"formation energy": -1.046}, "vCPU_hours": 0.076, "longest_run": "Our DFT code, r²SCAN+rVV10+SOC single point with band energies (20 atoms, 24 k-points, bands at 14 k-points): 17 s on 16 vCPUs (AMD EPYC)"}, {"method": "r²SCAN, corrected for spin–orbit coupling", "program": "our DFT code", "structure_from": "r²SCAN", "spin_orbit_shift_from": {"formation energy": "r²SCAN+SOC in our DFT code"}, "values": {"formation energy": -0.989}, "vCPU_hours": 0.067, "longest_run": "Our DFT code, r²SCAN+SOC single point with band energies (20 atoms, 24 k-points, bands at 14 k-points): 15 s on 16 vCPUs (AMD EPYC)"}], "hybrid functionals": [{"method": "B3LYP", "program": "our DFT code", "values": {"formation energy": -0.976}, "vCPU_hours": 0.78, "longest_run": "Our DFT code, B3LYP relaxation (20 atoms, 24 k-points, 8 steps): 82 s on 16 vCPUs (AMD EPYC)"}, {"method": "HSE06", "program": "our DFT code", "values": {"formation energy": -0.873}, "vCPU_hours": 0.93, "longest_run": "Our DFT code, HSE06 single point with band energies (20 atoms, 75 k-points, bands at 3 k-points): 64 s on 16 vCPUs (AMD EPYC)"}, {"method": "HSE06", "program": "VASP 6.6.1", "values": {"formation energy": -0.907}}, {"method": "HSE06+D3", "program": "our DFT code", "values": {"formation energy": -0.932}, "vCPU_hours": 0.84, "longest_run": "Our DFT code, HSE06+D3 relaxation (20 atoms, 24 k-points, 8 steps): 98 s on 16 vCPUs (Intel Xeon)"}, {"method": "HSEsol", "program": "our DFT code", "values": {"formation energy": -0.935}, "vCPU_hours": 2.0, "longest_run": "Our DFT code, HSEsol relaxation (20 atoms, 24 k-points, 8 steps): 5.6 min on 16 vCPUs (AMD EPYC)"}, {"method": "PBE0", "program": "our DFT code", "values": {"formation energy": -0.899}, "vCPU_hours": 0.92, "longest_run": "Our DFT code, PBE0 single point with band energies (20 atoms, 75 k-points, bands at 3 k-points): 89 s on 16 vCPUs (Intel Xeon)"}, {"method": "r²SCAN0", "program": "our DFT code", "values": {"formation energy": -1.01}, "vCPU_hours": 0.81, "longest_run": "Our DFT code, r²SCAN0 relaxation (20 atoms, 24 k-points, 7 steps): 72 s on 16 vCPUs (AMD EPYC)"}, {"method": "r²SCANh", "program": "our DFT code", "values": {"formation energy": -1.058}, "vCPU_hours": 1.2, "longest_run": "Our DFT code, r²SCANh relaxation (20 atoms, 24 k-points, 7 steps): 2.4 min on 16 vCPUs (Intel Xeon)"}, {"method": "HSE06, corrected for spin–orbit coupling", "program": "our DFT code", "structure_from": "HSE06", "spin_orbit_shift_from": {"formation energy": "r²SCAN+SOC in our DFT code"}, "values": {"formation energy": -0.766}, "vCPU_hours": 0.99, "longest_run": "Our DFT code, HSE06+SOC single point with band energies (20 atoms, 18 k-points, bands at 2 k-points): 1.7 min on 32 vCPUs (AMD EPYC)"}]}, "without_a_value": [{"methods": ["AM05 in VASP"], "why": "It ran, and gave no value of this that we count. Its report says: Elemental O couldn't be calculated in AM05, so there is no formation energy."}, {"methods": ["r²SCAN-L in VASP"], "why": "Our set-up doesn't run it."}, {"methods": ["OFR2 in VASP"], "why": "Our set-up doesn't run it."}]}